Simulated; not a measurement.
{"material": "A free film of tetragonal (P4₂/nmc) Hf0.5Zr0.5O2 with (101) faces, 2 layers of cations thick, at its crystal's own lattice, with 4 × (O replaced by 2 F) on each face of the cell", "series": ["A free film of tetragonal (P4₂/nmc) Hf0.5Zr0.5O2 with (101) faces, 2 layers of cations thick, at its crystal's own lattice, with both faces ended alike. What changes is the ending.", "A free film of tetragonal (P4₂/nmc) Hf0.5Zr0.5O2 with (101) faces, at its crystal's own lattice, with 4 × (O replaced by 2 F) on each face of the cell. What changes is the thickness.", "A free film of a compound in the phase tetragonal (P4₂/nmc) with (101) faces, 2 layers of cations thick, at its crystal's own lattice, with 4 × (O replaced by 2 F) on each face of the cell. What changes is the compound.", "A free film of Hf0.5Zr0.5O2 with faces that come from the fluorite cube's {111}, 2 layers of cations thick, at its crystal's own lattice, with 4 × (O replaced by 2 F) on each face of the cell. What changes is the phase and its face."], "method": "Plane-wave PAW DFT in VASP 6.6.1, with static nuclei and a 600 eV cutoff, on a neutral periodic film of Hf4Zr4F16O8 with 14 Å of vacuum and a dipole correction. It was cut from the crystal's r²SCAN+rVV10 structure (indexed on a cell of 3.580, 3.580 and 5.181 Å at 90.0°, 90.0° and 90.0°), with a face of 7.159 × 7.243 Å at 60.4°. Hf and Zr fill alternate planes, which cross the film. Energies are on a 1×2 k-mesh that is shifted off Γ. Levels are on a 2×2 one with Γ, which can miss a band's edge, and so are HSE06's energies, as differences from r²SCAN+rVV10's. One-shot HSE06 is HSE06's energy and levels on r²SCAN+rVV10's orbitals, without self-consistency. There is no vibrational energy, substrate or electrode. The learned potential PET-MAD, with an electrostatic term of ours, relaxed 1492 arrangements of a face on 1 cut of the crystal, with the inside held, and then 78 whole films. It also relaxed 36 starts made from the forms that like films take at another thickness or strain, in a smaller cell or in a like compound, or from its own with Hf and Zr exchanged. This film comes from such a start. With steps from PET-MAD, r²SCAN+rVV10 relaxed 7 structures, and this is the lowest. The others ended +0.15, +0.20, +0.71, +0.86, +2.65 and +2.65 eV from it. No larger cell was searched, and no other phase unless this film or a like one fell into it. Every atom was free, with no symmetry. The other functionals' values are single points on that structure and on its crystal's. By our own marks, a film keeps its phase if at most a twentieth of its middle layers' bonds break, as few are new, and as vectors they lie within 0.3 Å of the crystal's on average, and keep 40% of the differences between their lengths. A bond that moves by over 1.2 Å counts as broken.", "known_errors": ["We have no measured energy for this sort of ending.", "The crystals' ionisation energies in HSE06, one-shot or self-consistent, against 9 from photoemission on oxides and GaN: 7% off on average (our mark is 10%), and 3 are too large in size; the changes between them are 71% off (mark 50%), and 24 of 27 go the right way. This missed our marks.", "A search with twice the effort, from another seed, found a lower form, by over 0.02 J/m², in 3 of 34 films with an ending or moved ions that keep their phase. The largest gain was 0.09 J/m², or 8% of their mean surface energy.", "The records give the forms so found, but a film with no such start may have missed as much.", "In PBEsol, Quantum ESPRESSO's energies for each area differ from VASP's by 1.1% on average, in 82 of our bare films.", "On average over the 306 of our bare Hf0.5Zr0.5O2 films that had both, one-shot HSE06 differs from self-consistent HSE06 by 0.2% in the energy for each area, +0.05 eV (+0.6%) in the ionisation energy and +0.13 eV (+2.4%) in the gap."], "doubts": ["Some of these results are doubtful; see the notes after them."], "thickness_at_the_crystal's_density_nm": 0.59, "r²SCAN+rVV10_phase": "Of the 32 bonds that its middle has as cut, it has broken 19, and it has made 2 new. As vectors they lie 1.64 Å from the crystal's, and have 62% of the differences between their lengths. The coordination there is 6.2. So it has left its phase, as it was cut.", "energies": {"about": "The film's energy over that of its crystal and the gases, for the area of its two faces, so it's their mean. The cell takes up 16 HF and gives off 8 H2O, as free molecules at 0 K.", "excess_energy_J_per_m2": {"r²SCAN+rVV10": -1.278, "r²SCAN": -1.444, "PBEsol": -1.167, "LDA": -1.304, "one-shot HSE06": -1.304, "HSE06": -1.309}, "the_compound's_usual_phase": "monoclinic (P2₁/c)", "the_film's_energy_over_that_phase's_crystal_and_the_gases_meV_per_cation": {"r²SCAN+rVV10": -804.5, "r²SCAN": -901.4, "PBEsol": -714.1, "LDA": -832.8, "one-shot HSE06": -791.4, "HSE06": -796.2}, "its_own_crystal's_part_of_that_meV_per_cation": {"r²SCAN+rVV10": 94.9, "r²SCAN": 114.1, "PBEsol": 106.6, "LDA": 84.7, "one-shot HSE06": 125.9, "HSE06": 124.8}, "coverage": "8.87 × (O replaced by 2 F) per nm²", "energy_of_the_change_from_the_bare_film_eV": {"for": "each (O replaced by 2 F)", "r²SCAN+rVV10": -1.908, "r²SCAN": -1.869, "PBEsol": -1.636, "LDA": -1.893, "one-shot HSE06": -1.707, "HSE06": -1.709, "methods_agree_on_the_sign": "yes"}}, "r²SCAN+rVV10_stress": {"about": "The film's stress beyond its crystal's, as the mean of its two faces. It's positive where a face would shrink, and x is along the cell's first axis.", "excess_stress_N_per_m": {"xx": 0.56, "yy": -2.46, "xy": -1.19}}, "levels_eV": {"the_top's_vacuum_over_the_bottom's": {"r²SCAN+rVV10": 0.04, "r²SCAN": 0.04, "PBEsol": 0.04, "LDA": 0.04, "HSE06": 0.04}, "about_the_edges": "Against the vacuum beside each face. The film's own edges are its last filled and first empty levels, wherever in the film they lie.", "the_film's_own_edges": {"r²SCAN+rVV10": {"top": {"ionisation_energy": 9.72, "electron_affinity": 4.35}, "bottom": {"ionisation_energy": 9.68, "electron_affinity": 4.31}, "gap": 5.38}, "one-shot HSE06": {"top": {"ionisation_energy": 10.55, "electron_affinity": 3.81}, "bottom": {"ionisation_energy": 10.51, "electron_affinity": 3.77}, "gap": 6.74}, "HSE06": {"top": {"ionisation_energy": 10.65, "electron_affinity": 4.01}, "bottom": {"ionisation_energy": 10.6, "electron_affinity": 3.97}, "gap": 6.64}}}, "r²SCAN+rVV10_structure": {"about": "Coordinations are Hoppe's effective ones, with their weighted bond lengths. An anion's charge is Bader's, with its hydrogens'. A face's anions are those down to 1.2 Å under its outer layer of cations.", "space_group_within_0.05_A": "P1", "its_cut_leaves_two_like_faces": true, "the_crystal": {"coordination": 6.7, "bond_A": 2.15, "bader_charge_e": 2.68, "anions": ["8 O on 4 cations at 2.22 Å, -1.34 e"]}, "layers_of_cations_from_the_top": {"coordination": [6.2, 6.2], "bond_A": [2.074, 2.07], "bader_charge_e": [2.75, 2.76]}, "spacings_between_them_A": [3.787], "their_changes_from_the_crystal's_percent": [28.6], "each_face's_anions_and_any_foreign_ones_inside": {"top": ["2 F on 1 cation at 1.89 Å, -0.66 e", "2 F on 2 cations at 2.14 Å, -0.75 e", "2 F on 3 cations at 2.27 Å, -0.78 e", "3 O on 3 cations at 2.07 Å, -1.28 e"], "bottom": ["2 F on 1 cation at 1.89 Å, -0.66 e", "3 F on 2 cations at 2.17 Å, -0.76 e", "1 F on 3 cations at 2.24 Å, -0.77 e", "3 O on 3 cations at 2.07 Å, -1.28 e"], "inside": ["4 F on 2 cations at 2.13 Å, -0.76 e"]}, "cell_A": [[7.159, 0.0, 0.0], [3.58, 6.297, 0.0], [0.0, 0.0, 23.0]], "fractional_positions": {"F": "0.1110 0.3581 0.6950; 0.1507 0.8386 0.6744; 0.5173 0.0991 0.6450; 0.9351 0.6702 0.6090; 0.8706 0.3486 0.6028; 0.8488 0.0293 0.5814; 0.0991 0.3867 0.5220; 0.1394 0.8470 0.5013; 0.8017 0.7780 0.5001; 0.8447 0.2408 0.4812; 0.0845 0.6044 0.4225; 0.0713 0.2812 0.3971; 0.0200 0.9516 0.3916; 0.4094 0.5276 0.3587; 0.7952 0.7836 0.3289; 0.8208 0.2699 0.3050", "Hf": "0.1762 0.3257 0.6153; 0.6310 0.3512 0.5490; 0.3238 0.7350 0.4266; 0.7477 0.8206 0.4102", "O": "0.3498 0.4751 0.5991; 0.2748 0.0264 0.5904; 0.5317 0.6663 0.5607; 0.5047 0.1501 0.5276; 0.4372 0.4727 0.4752; 0.4111 0.9560 0.4404; 0.6614 0.5973 0.4107; 0.6006 0.1420 0.4041", "Zr": "0.1923 0.7992 0.5930; 0.6152 0.8880 0.5762; 0.3119 0.2718 0.4526; 0.7670 0.2967 0.3853"}}, "notes_on_the_results": {"doubts": ["This film has left the phase that it was cut from, so its values are those of the lowest form that was found, and its energy for each area isn't that phase's surface energy. "]}, "run_times": ["a crystal's r²SCAN+rVV10 relaxation in VASP, with steps from PET-MAD, 5 runs (12 to 24 atoms): 246 to 776 s each on 16 vCPUs (AMD EPYC, Intel Xeon).", "a search of the faces with the learned potential PET-MAD, 5 runs (24 to 32 atoms): 152 to 589 s each on 16 vCPUs (AMD EPYC, Intel Xeon).", "a film's r²SCAN+rVV10 relaxation in VASP, with steps from PET-MAD, 4 runs (24 atoms): 391 to 1,906 s each on 8 vCPUs (AMD EPYC, Intel Xeon).", "a film's r²SCAN+rVV10 relaxation in VASP, with steps from PET-MAD, 7 runs (32 atoms): 473 to 1,618 s each on 16 vCPUs (AMD EPYC, Intel Xeon).", "relaxations with the learned potential PET-MAD, 9 runs (24 to 32 atoms): 30 to 89 s each on 8 vCPUs (AMD EPYC, Intel Xeon).", "a film's single points in VASP, in r²SCAN+rVV10, r²SCAN, PBEsol and the LDA, with Bader's charges by critic2 (32 atoms): 604 s on 16 vCPUs (AMD EPYC).", "a film's one-shot HSE06 single point in VASP, after one in r²SCAN+rVV10, 2 runs (24 to 32 atoms): 222 to 561 s each on 16 vCPUs (AMD EPYC, Intel Xeon).", "a film's HSE06 single point in VASP, after one in r²SCAN+rVV10 (32 atoms): 2,586 s on 32 vCPUs (AMD EPYC).", "a crystal's single points in VASP, in r²SCAN+rVV10, r²SCAN, PBEsol and the LDA, with Bader's charges by critic2 (12 atoms): 261 s on 8 vCPUs (AMD EPYC).", "a crystal's one-shot HSE06 single point in VASP, after one in r²SCAN+rVV10, 3 runs (12 atoms): 203 to 313 s each on 8 vCPUs (AMD EPYC).", "a crystal's HSE06 single point in VASP, after one in r²SCAN+rVV10, 3 runs (12 atoms): 929 to 1,879 s each on 32 vCPUs (AMD EPYC).", "a crystal's single points in VASP, in r²SCAN+rVV10, r²SCAN, PBEsol and the LDA, with Bader's charges by critic2, 2 runs (12 atoms): 192 to 322 s each on 16 vCPUs (AMD EPYC).", "a film's single points in VASP, in r²SCAN+rVV10, r²SCAN, PBEsol and the LDA, with Bader's charges by critic2 (24 atoms): 464 s on 8 vCPUs (AMD EPYC).", "a film's HSE06 single point in VASP, after one in r²SCAN+rVV10 (24 atoms): 1,219 s on 16 vCPUs (Intel Xeon).", "a molecule's r²SCAN+rVV10 relaxation in VASP, and its single points in the other functionals, 2 runs (2 to 3 atoms): 457 to 496 s each on 16 vCPUs (AMD EPYC)."]}